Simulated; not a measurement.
{"formula": "MgCuP", "space_group": "Pnma", "property": "Bader charges", "method": {"name": "r²SCAN, with Bader's analysis of the density", "program": "our DFT code", "known_error": "In our tests on over 100 crystals, our DFT code's and VASP's mean charges of an element differed by 0.01 e in the median, and by about 0.3 e at most, in perchlorates, where our DFT code's match a calculation with all the electrons."}, "notes": ["A Bader charge is not an oxidation state: in a salt it's usually smaller, and in an alloy it also counts how the atoms share the space.", "Our own script averages the atoms' charges, and gives any maximum of the density on a bond between two like atoms of a non-metal or metalloid to those atoms."], "caution": "The crystal's structure or ground state is in some doubt; see the notes after the results.", "values": {"mean_charges_e": {"Mg": 1.66, "Cu": 0.04, "P": -1.71}, "mean_basin_volumes_Å3": {"Mg": 5.7, "Cu": 13.4, "P": 24.9}}, "structure": {"cell": {"a": 6.495, "b": 3.823, "c": 7.088}, "sites": [["Mg", "4c", 0.0311, 0.25, 0.1802], ["Cu", "4c", 0.1254, 0.25, 0.5615], ["P", "4c", 0.2537, 0.25, 0.8785]], "relaxed_in": "r²SCAN", "starting_structure": "a calculated one from the Materials Project"}, "ground_state": {"method": "r²SCAN", "program": "our DFT code", "energy_above_hull_meV_per_atom": 0, "magnetic_order": "none"}, "notes_on_the_results": {"notes": ["The remaining notes are on the crystal's structure and ground state.", "In r²SCAN, a gap as narrow as this crystal's is often half the real one, or less."]}, "run_times": {"this_property": ["Our DFT code, r²SCAN single point with Bader charges (12 atoms, 224 k-points): 13 s on 4 vCPUs (AMD EPYC)."]}}